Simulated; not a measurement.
{"formula": "C12H10Br2", "space_group": "C2/c", "property": "effective masses", "method": {"name": "r²SCAN+rVV10 without spin–orbit coupling or phonons, as the bare bands' conductivity masses, averaged over each edge's carriers at 300 K", "program": "The DFT code and BoltzTraP2 26.3.1"}, "notes": ["A carrier's mass is the harmonic mean over directions.", "The distance to the next band is the least at one k-point, among the states within 0.1 eV of the edge.", "A density-of-states mass gives the effective density of states at 300 K, and can lie under the conductivity mass where a band isn't parabolic.", "Coordinates of k are in the reciprocal axes of the conventional cell.", "The remaining notes are on the crystal's structure and ground state.", "In a crystal of molecules, the gap in r²SCAN+rVV10 was typically 35 to 45% narrower than by G₀W₀ in our tests."], "structure": {"cell": {"a": 20.31, "b": 3.919, "c": 12.621, "beta": 95.69}, "sites": [["C", "8f", 0.0648, 0.1491, 0.354], ["C", "8f", 0.1362, 0.1608, 0.3967], ["C", "8f", 0.1585, 0.3021, 0.4935], ["C", "8f", 0.1843, 0.0217, 0.3358], ["C", "8f", 0.2263, 0.3206, 0.5326], ["C", "8f", 0.2495, 0.4713, 0.6306], ["H", "8f", 0.0348, 0.0176, 0.4087], ["H", "8f", 0.0444, 0.4066, 0.3428], ["H", "8f", 0.0594, 0.0185, 0.2774], ["H", "8f", 0.1675, 0.0955, 0.76], ["H", "8f", 0.2146, 0.4159, 0.1797], ["Br", "8f", 0.0943, 0.4837, 0.5789]], "relaxed_in": "r²SCAN+rVV10", "starting_structure": "a measured one from the Crystallography Open Database"}, "values": {"electron_mass_mₑ": 5.3, "electron_masses_by_direction_mₑ": {"along b": 4.3, "at 5° from the normal to the bc plane": 4.6, "at 5° from c": 8.3}, "electron_density_of_states_mass_mₑ": 3.9, "effective_density_of_conduction_states_at_300_K_per_cm3": 2e+20, "conduction_bottom_at": "Γ", "distance_to_the_next_conduction_band_eV": 0.0, "hole_mass_mₑ": 8.9, "hole_masses_by_direction_mₑ": {"along a": 3.5, "along b": 34, "normal to the ab plane": 41}, "hole_density_of_states_mass_mₑ": 14, "effective_density_of_valence_states_at_300_K_per_cm3": 1.3e+21, "valence_top_at": "zone-boundary point k = (0.5, 0.5, 0)", "distance_to_the_next_valence_band_eV": 0.0}, "ground_state": {"method": "r²SCAN+rVV10", "program": "dft", "energy_above_hull_meV_per_atom": 121, "magnetic_order": "none"}, "notes_on_the_results": {"on_the_method": {"known_error": "We have no test on crystals of molecules or on bands as narrow as its electrons' and holes', whose masses depend strongly on the functional, and whose real carriers often hop as small polarons."}}, "run_times": {"this_property": ["r²SCAN+rVV10 single point with band energies, 6 runs (48 atoms, 20 k-points): from 5 s (bands at 1 k-point) to 58 s (bands at 320 k-points) on 16 vCPUs (AMD EPYC), summing to 3.0 min.", "BoltzTraP2, band interpolation and Boltzmann transport (48 atoms, 4 bands, 530 irreducible k-points): 3 s on 4 vCPUs (Intel Xeon).", "Together these used 48 vCPU-minutes."]}}